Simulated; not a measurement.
{"formula": "K3PaS8", "space_group": "I-42m", "property": "spin–orbit splittings at the band edges", "method": {"name": "r²SCAN with spin–orbit coupling", "program": "dft", "known_error": "In our tests on 11 semiconductors with no atom heavier than tellurium, r²SCAN's split-off energies were typically 5% under the measured ones (in Carrier and Wei, arXiv:cond-mat/0403409), while its gaps are usually too narrow, and its spin splittings have had only one test against measurement (Sakano et al., arXiv:1205.3005)."}, "notes": ["The bands, and so the gap, were made self-consistent with spin–orbit coupling, with no atom moved.", "Coordinates of k are in the reciprocal axes of the conventional cell.", "The remaining notes are on the crystal's structure and ground state.", "Few compounds of Pa have been made, so a missing competing phase is likelier than usual.", "The gap in r²SCAN+rVV10 is typically 20 to 30% too narrow, by our tests.", "With spin–orbit coupling a gap in r²SCAN+rVV10 is usually too narrow, so it needn't be nearer the real one than the gap without."], "structure": {"cell": {"a": 8.283, "c": 9.49}, "sites": [["K", "2a", 0, 0, 0], ["K", "4d", 0, 0.5, 0.25], ["Pa", "2b", 0, 0, 0.5], ["S", "8i", 0.1466, 0.1466, 0.2817], ["S", "8i", 0.2304, 0.2304, 0.4765]], "relaxed_in": "r²SCAN+rVV10", "starting_structure": "a guess, made by putting other elements into a known structure and scaling its cell"}, "values": {"r²SCAN_gap_without_the_coupling_eV": 1.75, "r²SCAN_gap_with_the_coupling_eV": 1.55, "valence_top_at": "zone-boundary point k = (0.5, 0.5, 0)", "conduction_bottom_at": "near k = (0.42, 0, 0.58)", "valence_spin_splitting_meV": 0, "valence_spin_splitting_coefficient_α_eV_Å": "under 0.05", "conduction_spin_splitting_meV": 10, "conduction_spin_splitting_coefficient_α_eV_Å": 0.07}, "ground_state": {"method": "r²SCAN+rVV10", "program": "dft", "energy_above_hull_meV_per_atom": 0, "magnetic_order": "none"}, "notes_on_the_results": {"notes": ["Without the coupling, the conduction edge at the zone-boundary point k = (0.5, 0, 0.5) has three levels within 135 meV. With it, the second pair of levels there lies 83 meV higher than the first, and the third 192 meV higher. The closest fit to one threefold level has a split-off energy of 102 meV. That doesn't count as a value, since they may be unrelated f levels of Pa.", "Without the coupling, the valence edge isn't a threefold level that lies clear of the other bands, so it gets no split-off energy.", "Spins at the valence edge: the band's two branches lie within 1 meV of each other. Near the zone-boundary point k = (0.5, 0.5, 0) they have no splitting that is linear in k, or one with a coefficient under 0.05 eV Å. The fit gives about 0.023, which is too small to be resolved here.", "Spins at the conduction edge: the band's two branches lie 9.7 meV apart. The edge lies 0.084 Å⁻¹ from the zone-boundary point k = (0.5, 0, 0.5), where time reversal makes them meet, and 2.5 meV lower than the band there. Near that point they part by 2αk, with a linear coefficient α of 0.07 eV Å roughly along [1 0 −3] and under 0.05 across it. The spins keep mostly to one axis, along [1 0 2]. Their component along it makes up 95% of their squared length, with each direction of k weighted by its splitting squared. The points that are equivalent to it, or nearly, have other axes, and over them all the share is 79%. Rashba's pattern makes up 18% of the spins' squared length, with the same weights."]}, "run_times": {"this_property": ["r²SCAN single point, 2 runs (12 atoms): 8 s (3×3×3 k-mesh) and 20 s (5×5×5 k-mesh) on 4 vCPUs (Intel Xeon).", "r²SCAN single point with band energies, 3 runs (12 atoms, 3×3×3 k-mesh): from 13 s (bands at 15 k-points) to 22 s (bands at 38 k-points) on 4 vCPUs (Intel Xeon), summing to 51 s.", "r²SCAN+SOC single point with band energies (12 atoms, 3×3×3 k-mesh, with a search for the band edges over many further k-points): 28 s on 16 vCPUs (Intel Xeon).", "Together these used 13 vCPU-minutes."]}}